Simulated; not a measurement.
{"formula": "KVP2O7", "space_group": "P2_1/c", "property": "magnetic ordering temperature, exchange couplings and magnons", "method": {"name": "r²SCAN+U (U = 1 eV on V) fit to collinear orders' energies, with a classical Monte Carlo", "program": "The DFT code and UppASD 6.0.2", "known_error": "On oxides and fluorides with a U it was mostly too low, and came within a quarter of the measured ordering temperature for 7 of 9 in our first test but only 1 of 11 in a second, where it gave 0.1 to 2 times the measured one, and it was far too high for a ferromagnetic iodide."}, "notes": ["These values belong to the calculated collinear order, which may well not be the real one, and another order would have others.", "The couplings are from the energies of collinear orders, with the relaxed crystal held. 14 runs were made, in cells of up to 88 atoms. The k-meshes have 12 to 20 points.", "The Curie–Weiss temperature is much rougher than an ordering temperature, and can have the wrong sign where couplings compete.", "A coupling's neighbours are the number of such pairs that an atom of its first site has, on average.", "With the same couplings, quantum spins S would have mean-field and Curie–Weiss temperatures (S + 1)/S times as large as these classical ones.", "With a U the couplings and magnons may still be too strong. Classical spins order too low, which can hide that in the temperature.", "The remaining notes are on the crystal's structure and ground state.", "In our tests on oxides, the gap in r²SCAN with a U missed measured ones by 0.5 eV on average, and was about as often too wide as too narrow.", "r²SCAN+U can choose the wrong magnetic order, or give one to a crystal that really has none."], "caution": "The crystal's structure or ground state is in some doubt; see the notes after the results.", "values": {"curie_temperature_K": 6.6, "mean_field_temperature_K": 9.7, "curie_weiss_temperature_K": 9.7, "model_keeps_the_order": true, "magnon_bandwidth_meV": 4.2, "spin_wave_stiffness_meV_Å2": 10, "exchange_stiffness_pJ_per_m": 0.06, "mean_spins_with_what_they_induce_μB": {"V": 2.0}, "chief_couplings": [{"pair": "V–V", "distance_Å": 5.07, "neighbours": 1, "J_meV": 0.49}, {"pair": "V–V", "distance_Å": 5.1, "neighbours": 1, "J_meV": 0.52}, {"pair": "V–V", "distance_Å": 5.1, "neighbours": 2, "J_meV": 0.35}, {"pair": "V–V", "distance_Å": 6.1, "neighbours": 2, "J_meV": 0.44}, {"pair": "V–V", "distance_Å": 6.42, "neighbours": 2, "J_meV": -0.03}]}, "structure": {"cell": {"a": 7.369, "b": 10.094, "c": 8.204, "beta": 106.66}, "sites": [["K", "4e", 0.1746, 0.1755, 0.0527], ["V", "4e", 0.2355, 0.5998, 0.2622], ["P", "4e", 0.1366, 0.5977, 0.8316], ["P", "4e", 0.445, 0.6384, 0.6928], ["O", "4e", 0.0058, 0.0029, 0.2204], ["O", "4e", 0.0846, 0.7367, 0.7583], ["O", "4e", 0.1426, 0.592, 0.0157], ["O", "4e", 0.3191, 0.607, 0.5157], ["O", "4e", 0.346, 0.5639, 0.8201], ["O", "4e", 0.3581, 0.0784, 0.7701], ["O", "4e", 0.4597, 0.7161, 0.2416]], "relaxed_in": "r²SCAN+U (U = 1 eV on V)", "starting_structure": "a measured one from the Crystallography Open Database"}, "ground_state": {"method": "r²SCAN+U", "program": "dft", "energy_above_hull_meV_per_atom": 0, "magnetic_order": "ferromagnetic", "kind_of_order_is_decided_in_this_method": false}, "notes_on_the_results": {"notes": ["They are fitted to E = −Σ J e·e over pairs of unit vectors, so a positive J favours parallel spins. There are 7 couplings, out to 6.9 Å, which take in those of longer bonds. Of the couplings, 2 are too small to tell from none, and taken as none. The fit misses the energies by 0.02 meV per spin, where those energies span 2.1 meV per spin.", "All of one atom's couplings add up to: V +2.51 meV.", "In the model this order is stable against every small turn, so no spiral, canting or other order lies lower.", "The magnons are from linear spin-wave theory without anisotropy. Their stiffness is the geometric mean of three principal values that run from 4.5 to 16 meV Å².", "The remaining notes are on the crystal's structure and ground state.", "The magnetic order is undecided, since the lowest states are too close to rank with confidence.", "The gap depends on the order: in r²SCAN+U and on the same k-points, another state, with opposed spins and no net moment, has a gap that is 0.06 eV wider."]}, "run_times": {"this_property": ["r²SCAN+U single point, 14 runs (spin-polarised): from 16 s to 51 s (both of those: 44 atoms, 20 k-points) on 16 vCPUs (AMD EPYC), summing to 8.1 min.", "UppASD, classical Heisenberg Monte Carlo temperature scan with the model's ground state and spin waves (4 spins and 16 couplings per cell, supercells of some thousands of spins): 40 s on 16 vCPUs (AMD EPYC).", "Together these used 2.3 vCPU-hours."]}}